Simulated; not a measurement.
{"formula": "TiAl", "space_group": "P4/mmm", "property": "relaxed structure and ground state", "method": {"name": "HSEsol", "program": "dft", "in_general": "The crystal is relaxed with density functional theory in a plane-wave PAW code, using HSEsol, a hybrid of PBEsol with a quarter of exact exchange at short range, with spin. DFT starts from a learned potential's guess (PET-MAD or PET-OMat) where that lies near the starting structure, and from the starting structure too where the guess goes far. A few collinear magnetic orders are tried wherever a moment survives, and the relaxation keeps the starting symmetry unless such an order lowers it. All this is at 0 K, for perfectly ordered crystals, without zero-point energy, spin–orbit coupling, a Hubbard U or long-range dispersion forces. Here r²SCAN relaxes each crystal first and searches its magnetic orders. HSEsol then relaxes it again on a coarser k-mesh, and its energy is corrected to the usual mesh by the change that r²SCAN shows between the two. In HSE06, where we tested it, that leaves an error of about 2 meV per atom in an insulator, and up to 20 in a metal. Where both functionals give a crystal no moments and a gap of over 0.15 eV, and r²SCAN shows that the coarser mesh displaces its structure, that is corrected in the same way.", "caveats": ["In a magnetic alloy or element, HSEsol has several states of the d orbitals, and one of lower symmetry may lie below this one. In our tests in HSE06 one did in four of eight such metals, by 0.04 to 0.21 eV per atom.", "HSEsol keeps HSE06's screening length, which HSE06's authors chose partly by its agreement with 13 solids' measured band gaps."]}, "notes": ["In a magnetic alloy or element, HSEsol has several states of the d orbitals, and one of lower symmetry may lie below this one. In our tests in HSE06 one did in four of eight such metals, by 0.04 to 0.21 eV per atom.", "HSEsol began from r²SCAN's result, and ran on a coarser k-mesh. Its energy is corrected to the usual mesh by the change that r²SCAN shows between the two, which in a metal leaves it uncertain by 5 to 20 meV per atom."], "structure": {"cell": {"a": 2.79, "c": 4.087}, "sites": [["Ti", "1a", 0, 0, 0], ["Al", "1d", 0.5, 0.5, 0.5]], "relaxed_in": "HSEsol", "starting_structure": "a calculated one from the Materials Project", "before_relaxation": {"space_group": "P4/mmm", "cell": {"a": 2.811, "c": 4.066}, "sites": [["Ti", "1a", 0, 0, 0], ["Al", "1d", 0.5, 0.5, 0.5]]}}, "values": {"volume_Å3_per_atom": 15.9, "density_g_per_cm3": 3.91, "formation_energy_eV_per_atom": -0.478, "band_gap_eV": 0.0, "magnetic_order": "antiferromagnetic", "net_spin_moment_μB_per_formula_unit": 0.0, "largest_atomic_spin_moment_μB": 0.93}, "notes_on_the_results": {"notes": ["Relaxed TiAl: space group P4/mmm, 2 atoms in the primitive cell, 15.90 Å³ per atom, 3.91 g/cm³", "Neighbours: Ti has 4 Ti at 2.79 Å and 8 Al at 2.84 Å [cuboctahedron]. Al has 4 Al at 2.79 Å and 8 Ti at 2.84 Å [cuboctahedron].", "Formation energy: −0.478 eV per atom, from ω-Ti (space group P6/mmm, ferrimagnetic in the lowest state that our search found in HSEsol, unlike the real metal; HSEsol puts this form 27 meV per atom lower than hcp Ti) and fcc Al (space group Fm-3m).", "Magnetism: undecided, since the lowest states are too close to rank with confidence. The results here are for one of them, which is antiferromagnetic, with no net moment. That doubt is from r²SCAN's search. Spins are opposed in all of the Ti–Ti pairs at 2.79 Å and in none at 3.95 Å. The spins form alternating (111) layers, 1.8 Å apart. The moments within atomic spheres, whose radii are about 0.4 of each atom's shortest bond and so grow with it, are Ti ±0.93 μB. This order is the lowest that a search in r²SCAN found from eight collinear starts. In r²SCAN itself, the best order with opposed spins lies 1.1 meV per Ti below parallel spins.", "r²SCAN had relaxed the crystal to 16.09 Å³ per atom.", "Band gap (HSEsol): none, so it is a metal."]}, "run_times": {"this_calculation": ["r²SCAN single point, 15 runs: from 3 s (2 atoms, 256 k-points, spin-polarised) to 17 s (4 atoms, 864 k-points, spin-polarised, light settings) on 4 vCPUs, summing to 2.0 min.", "r²SCAN relaxation, 4 runs (2 atoms): from 9 s (6,358 k-points, 4 steps) to 29 s (6,400 k-points, 6 steps) on 4 vCPUs (Intel Xeon), summing to 59 s.", "r²SCAN relaxation (4 atoms, 3,200 k-points, spin-polarised, 5 steps): 13 s on 16 vCPUs (Intel Xeon).", "HSEsol single point, 3 runs: from 45 s (2 atoms, 1,728 k-points) to 7.4 min (4 atoms, 864 k-points, spin-polarised) on 16 vCPUs, summing to 12 min.", "HSEsol relaxation (4 atoms, 864 k-points, spin-polarised, 4 steps): 8.2 min on 16 vCPUs (AMD EPYC).", "Together these used 5.7 vCPU-hours."]}}